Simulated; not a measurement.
{"formula": "Na2SbF5", "space_group": "P2_12_12_1", "property": "Mössbauer parameters", "of": {"nucleus": "121Sb"}, "method": {"name": "r²SCAN", "program": "dft", "known_error": "In our tests its isomer shifts missed 16 measured ones by 0.5 mm/s on average, and its quadrupole couplings missed 83 measured ones of various elements, three of them Sb's, by 10% in the median."}, "notes": ["The parameters are for atoms at rest. Velocities are for the γ ray of 37.13 keV. The coupling is eQVzz, for the ground level's tabulated quadrupole moment Q of −543 mb (Stone, IAEA, INDC(NDS)-0833, 2021).", "The isomer shift is against InSb, from the density at the nucleus by a straight line that is fitted to the measured shifts of 16 sites. In our tests that line put InSb itself at +0.47 mm/s, and not at zero. How well it ranks similar crystals hasn't been tested.", "Spin–orbit coupling is left out, which can move the gradients at and beside Sb. In our tests it moved some heavy elements' by next to nothing, and Bi's in Bi₂Se₃ by over half.", "The remaining notes are on the crystal's structure and ground state.", "The gap of a halide in r²SCAN is typically 25 to 35% too narrow, by our tests."], "caution": "The crystal's structure or ground state is in some doubt; see the notes after the results.", "structure": {"cell": {"a": 5.414, "b": 8.092, "c": 11.098}, "sites": [["Na", "4a", 0.0027, 0.1103, 0.2385], ["Na", "4a", 0.0799, 0.6447, 0.9352], ["Sb", "4a", 0.0128, 0.0766, 0.8797], ["F", "4a", 0.1135, -0.0015, 0.7091], ["F", "4a", 0.1384, 0.5554, 0.4475], ["F", "4a", 0.1811, 0.36, 0.2058], ["F", "4a", 0.1735, 0.3627, 0.627], ["F", "4a", 0.2185, 0.1022, 0.4259]], "relaxed_in": "r²SCAN", "starting_structure": "a calculated one from the Materials Project"}, "values": {"sites": {"Sb": {"isomer_shift_mm_per_s": -5.5, "quadrupole_coupling_mm_per_s": 11.64, "Vzz_1e21_V_per_m2": -26.5, "asymmetry": 0.22, "Vzz_axis": "towards a neighbouring F"}}}, "ground_state": {"method": "r²SCAN", "program": "dft", "energy_above_hull_meV_per_atom": 0, "magnetic_order": "none"}, "notes_on_the_results": {"notes": ["By Löwdin's projections, Sb's valence shell holds 1.72 s and 1.57 p electrons, of which the p orbital along the axis of Vzz holds 0.70 electrons, and the two across it 0.44 each on average. These counts move charge from anions to cations, so they compare only between sites with like neighbours, and to about 0.03 electron. In our tests such counts followed large changes of a gradient, but not always those of about 10%. In a few test crystals an s electron was worth about −19 mm/s of shift, and a p electron +1.", "The remaining notes are on the crystal's structure and ground state.", "Learned potentials relaxed some other structures of this formula and put them higher, and DFT didn't calculate them, so one may still be lower."]}, "run_times": {"this_property": ["r²SCAN single point with electric field gradients (32 atoms, 90 k-points): 22 s on 16 vCPUs (Intel Xeon).", "r²SCAN single point (32 atoms, 90 k-points): 26 s on 16 vCPUs (AMD EPYC).", "Together these used 13 vCPU-minutes."]}}